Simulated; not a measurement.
{"formula": "CoO", "space_group": "Fm-3m", "property": "the elastic constants, and the bulk, shear and Young's moduli", "method": {"name": "small strains, starting from the crystal as relaxed in RPBE", "program": "our DFT code", "run_in": "RPBE", "as_run": ["Our DFT code strained the relaxed crystal, in RPBE."], "in_general": "The cell is strained slightly along each independent direction, its atoms are relaxed, and the elastic constants are read from the stresses, in the ground state's own method and magnetic order. The moduli are Hill's means for a dense polycrystal at 0 K. They say how a perfect crystal gives at first, and nothing of when it yields or breaks. Our DFT code, VASP or ABINIT gives the forces and stresses, and our own scripts fit the constants to them. Outside our DFT code they also relax the atoms, and they correct VASP's stress for its cutoff.", "caveats": ["The ground state's runs didn't search the filling of the open d or f shell, so a state of lower energy, perhaps with a gap, may have been missed."]}, "notes": ["Our DFT code strained the relaxed crystal, in RPBE."], "caution": "Some of these results are doubtful; see the notes after them.", "structure": {"cell": {"a": 4.294}, "sites": [["Co", "4a", 0, 0, 0], ["O", "4b", 0.5, 0.5, 0.5]], "relaxed_in": "RPBE", "starting_structure": "a measured one from the Crystallography Open Database"}, "values": {"bulk_modulus_in_GPa": null, "shear_modulus_in_GPa": null, "Young's_modulus_in_GPa": null}, "notes_on_the_results": {"notes": ["Stiffness: no reliable result. A strained cell lies 1.2 meV per atom higher than it would if its stress were linear in the strain, so the stresses give no reliable elastic constants. That can happen where a strain lets an open shell's orbitals or spins settle into another state, or where the crystal is near an instability.", "A linear fit to the stresses all the same gives, in GPa, C₁₁ = 194, C₁₂ = 104, C₄₄ = 25.0 (atoms relaxed under strains of about 2%, averaged over magnetic domains). By those the crystal would be mechanically unstable. These numbers may be far off, and don't count as results."]}, "run_times": {"this_calculation": ["Our DFT code, RPBE relaxation in a fixed cell for the elastic constants, 5 runs (4 atoms, 24×24×24 k-mesh, spin-polarised, 1 step): 39 to 73 s each on 16 vCPUs, summing to 4.6 min."]}}